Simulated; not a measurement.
{"fragment": "SiBr2CH3", "formula": "SiCH3Br2", "face": "C54-TiSi₂(111)", "about": "Part of a network of reactions for the thermal atomic layer deposition of TiSi2 on itself. The slab was cut from the crystal at rev-vdW-DF2's lattice (a = 4.805, b = 8.267, c = 8.541 Å), and is 6.9 Å thick, with its lowest 42% of atoms held and Si outermost. In rev-vdW-DF2 it had the lowest surface energy of 26 endings of 9 low-index faces that aren't polar, each in its smallest cell, at chemical potentials midway between those of the film's equilibria with its two neighbouring solids. In rev-vdW-DF2's tests of this slab with Cl, CO and an adatom, a finer k-mesh than the energies' moved an energy of adsorption by up to 0.01 eV (1.1%), a wider cell (where the site was the same) by 0.006 eV (0.5%), and more held layers by 0.04 eV (3.5%), where the percentages are of those energies' mean size. The film is taken to be this form of the crystal, though it may grow in another, or be amorphous.", "method": "Plane-wave PAW DFT. rev-vdW-DF2 made the structures and vibrations, from starts that learned potentials proposed, and r²SCAN+rVV10, optB88-vdW and RPBE are single points on those structures. optB88-vdW is close kin to rev-vdW-DF2, so their agreement shows little, and RPBE has no dispersion, so it binds large fragments too weakly. A star marks what is adsorbed. Each fragment is alone in its cell on a clean face, where a film that grows is crowded and rough. Energies are electronic, with no zero-point energy unless they say so. The slab is Ti24Si48, with its lowest 30 atoms held, in a cell of 1.36 nm² by 25 Å, with a dipole correction. Its k-mesh is 2×2 shifted for structures and 3×3 for energies, which are extrapolated from a Gaussian smearing of 0.2 eV. Each energy had a search for lower electronic states. rev-vdW-DF2's also tested for a magnet, and the other methods have spin only where it found one. Free molecules and solids were relaxed in rev-vdW-DF2 too, in cells and meshes of their own, and each method has one cutoff for them and the slab. Atoms count as bonded within 1.22 times the sum of their covalent radii plus 0.1 Å, and hollows of different stacking aren't told apart. Wavenumbers are with the slab held still, so by the reduced mass the stretch of a bond to one of its atoms is too low, by up to about half where that atom is much the lighter.", "search": "The learned potential PET-MAD relaxed 112 starts, which were made by docking it at random sites. It then tried 64 changes to the lowest. Another learned potential relaxed 144 more starts. DFT relaxed 5 of the proposed structures.", "known_errors": ["Against 9 binding energies of H, O and small molecules on Ru, Rh and Ir, derived from measurements, the mean absolute error was 0.33 eV (29% of the mean size) in rev-vdW-DF2, 0.49 (43%) in r²SCAN+rVV10, 0.33 (29%) in optB88-vdW and 0.29 (25%) in RPBE. In rev-vdW-DF2, all of them were too strong. RPBE's error is mostly that of NH₃ and two alkanes, which it binds too weakly or not at all. In rev-vdW-DF2, 7 differences between them of over 0.2 eV (0.61 on average) were 25% off, and 100% had the right sign. So rev-vdW-DF2 missed our pass mark (0.2 eV and 25%, with differences under 50% off and 85% right in sign). Trends between faces are barely tested. No measured case had a halogen, a precursor or a large ligand, or was on Mo or a compound.", "A random 75 early fragments were searched again, about three times as hard and from another seed. In rev-vdW-DF2 that found a state over 0.1 eV lower (3% of a mean formation energy) in 6 of them, by at most 0.8 eV. The larger ones among them had had about 50 to 65 starts on PET-MAD, where later ones have 112."], "first_starts_that_became_something_else_on_PET-MAD": {"SiCH3* + 2 Br*": 8, "SiBrCH3* + Br*": 4}, "formation_energy_eV": {"reaction": "CH4(g) + SiH4(g) + 2 HBr(g) → SiBr2CH3* + 3.5 H2(g)", "rev-vdW-DF2": -2.3, "r²SCAN+rVV10": -2.26, "optB88-vdW": -2.35, "RPBE": -1.07, "range": "1.28 eV, 64% of their mean size (0.09 eV without RPBE)", "signs": "agree"}, "in_rev-vdW-DF2": {"bonded": "Si to 1 Si and 1 Ti", "bonds_to_the_slab_Å": {"Si5–Ti(s)": [2.61], "Si5–Si(s)": [2.87]}, "own_bonds_Å": {"C1–H2": 1.1, "C1–H3": 1.1, "C1–H4": 1.1, "C1–Si5": 1.89, "Si5–Br6": 2.37, "Si5–Br7": 2.32}, "bader_charge_e": -0.42, "bader_charges_e": {"C1": -0.69, "H2": 0.03, "H3": 0.01, "H4": 0.01, "Si5": 1.47, "Br6": -0.61, "Br7": -0.65}, "work_function_eV": {"clean": 4.68, "with_it": 4.99}, "d_band_centre_of_the_bonded_atoms_when_clean_eV": 1.13, "largest_move_of_a_slab_atom_Å": 0.12, "wavenumbers_cm-1": "16 24 43 72 80 110 149 161 198 216 303 342 655 764 769 1218 1388 1390 2930 3009 3030", "poses_and_their_eV_above_it_on_the_structures_mesh": [["Si to 1 Si and 1 Ti", 0.0], ["Si to 1 Si and 1 Ti; Br to 1 Si", 0.02], ["Si to 1 Si and 1 Ti; Br to 1 Si", 0.06], ["Si to 1 Si; Br to 1 Ti", 0.32]], "structure_Å": "C1 0.00 0.00 2.72; H2 0.25 -0.13 3.79; H3 -0.99 -0.43 2.53; H4 -0.04 1.08 2.50; Si5 1.30 -0.84 1.63; Br6 3.23 0.17 2.55; Br7 1.42 -2.95 2.58; Ti(s) 1.05 -0.57 -0.95; Si(s) -0.56 -2.29 -0.01"}, "run_times": ["a search for a fragment's poses with the learned potential PET-MAD (79 atoms): 597 s on 16 vCPUs (AMD EPYC).", "relaxations with a learned potential, and not DFT (79 atoms): 16 s on one shared H100.", "rev-vdW-DF2 relaxation of a slab, 6 runs (72 to 79 atoms): 25 to 187 s each on 16 vCPUs (AMD EPYC).", "rev-vdW-DF2 single point on a slab, with a search for lower electronic states, 4 runs (72 to 79 atoms): 14 to 338 s each on 16 vCPUs (AMD EPYC).", "r²SCAN+rVV10 single point on a slab, with a search for lower electronic states, 2 runs (72 to 79 atoms): 85 to 188 s each on 16 vCPUs (AMD EPYC).", "optB88-vdW single point on a slab, with a search for lower electronic states, 2 runs (72 to 79 atoms): 27 to 145 s each on 16 vCPUs (AMD EPYC, Intel Xeon).", "RPBE single point on a slab, with a search for lower electronic states, 2 runs (72 to 79 atoms): 19 to 33 s each on 16 vCPUs (AMD EPYC).", "rev-vdW-DF2 force constants of an adsorbate by finite differences in the DFT code, 2 runs (79 atoms): 298 to 561 s each on 16 vCPUs (AMD EPYC)."]}